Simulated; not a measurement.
{"series": "Exchange of hydroxide, oxide or water for HF, to give V(V) with 5 × fluoride, at a net charge of q", "what_changes": "the net charge q, by protons", "about": "These values are gathered from the members' own records, and the series may have further members that aren't given here. A pair of members is compared in the methods that have both. The methods disagree on it if two put it in opposite orders, each by more than any stated margin, and it's otherwise too close to tell if one is within that margin. Signs are counted likewise. A percentage is null where the mean size is within the margin. Agreement between methods doesn't show that they're right.", "quantities": [{"quantity": "log₁₀ K of exchange, with no outer waters", "methods_and_checks": ["Single points in def2-TZVPD and SMD water, with any CCSD(T) in a local approximation (DLPNO) and near its basis limit, on B3LYP-D4's structures and vibrations of the lowest forms that a learned potential proposed, at 25 °C. Each species' form was chosen by ωB97M-V, allowing for outer waters, and so needn't be its lowest without them, or in another method. We found too few measured constants of this sort to check it. As a rough guide, this is the check of our binding constants. Against 553 binding constants that were measured, or follow from measured constants, ωB97M-V's values with no outer waters were 9.3 powers of ten off on average (185% of their mean size), with a mean error of +9.3.", "The local approximation can err more for a metal's oxo ions than for other species. On seven such reactions it was within 0.04 eV of canonical CCSD(T) for four, and off by 1.0, 2.2 and 2.3 powers of ten for the rest, the last being for HMnO₄'s pKa with no outer waters, which it puts at −2.0 against the canonical −4.3 (about 50% off)."], "members": [{"member": "q = 0", "note": "[VOF₃(HF)(H₂O)] + HF ⇌ [VF₅(H₂O)] + H₂O. Its record lists a doubt.", "ωB97M-V": -14.5, "PBE0-D3(BJ)": -12.4, "r²SCAN-D4": -6.5, "LC-ωPBE-D3(BJ)": -14.4, "CCSD(T)": -26.6}, {"member": "q = −1", "note": "[VOF₄(H₂O)]⁻ + HF ⇌ [VF₅(OH)]⁻ + H₂O. Its record lists a doubt.", "ωB97M-V": -17.1, "PBE0-D3(BJ)": -14.7, "r²SCAN-D4": -10.3, "LC-ωPBE-D3(BJ)": -17.7, "CCSD(T)": -26.4}], "agreement": {"margin": 0.5, "all methods": {"on_each_member's_sign": {"agree": 2, "disagree": 0}, "on_each_pair's_order": {"agree": 0, "disagree": 0, "too_close_to_tell": 1}}, "PBE0-D3(BJ) against ωB97M-V": {"on_each_member's_sign": {"agree": 2, "disagree": 0}, "on_each_pair's_order": {"agree": 1, "disagree": 0}, "mean_difference": 2.25, "mean_absolute_difference_as_percent_of_the_mean_size": 14.2, "mean_absolute_difference_in_changes_between_members_as_percent_of_their_mean_size": 11.5}, "r²SCAN-D4 against ωB97M-V": {"on_each_member's_sign": {"agree": 2, "disagree": 0}, "on_each_pair's_order": {"agree": 1, "disagree": 0}, "mean_difference": 7.4, "mean_absolute_difference_as_percent_of_the_mean_size": 46.8, "mean_absolute_difference_in_changes_between_members_as_percent_of_their_mean_size": 46.2}, "LC-ωPBE-D3(BJ) against ωB97M-V": {"on_each_member's_sign": {"agree": 2, "disagree": 0}, "on_each_pair's_order": {"agree": 1, "disagree": 0}, "mean_difference": -0.25, "mean_absolute_difference_as_percent_of_the_mean_size": 2.2, "mean_absolute_difference_in_changes_between_members_as_percent_of_their_mean_size": 26.9}, "CCSD(T) against ωB97M-V": {"on_each_member's_sign": {"agree": 2, "disagree": 0}, "on_each_pair's_order": {"agree": 0, "disagree": 0, "too_close_to_tell": 1}, "mean_difference": -10.7, "mean_absolute_difference_as_percent_of_the_mean_size": 67.7, "mean_absolute_difference_in_changes_between_members_as_percent_of_their_mean_size": 107.7}}}, {"quantity": "the product's shortest bond from the centre to that ligand, in Å", "methods_and_checks": ["B3LYP-D4 in C-PCM water, with no outer waters. Each species' form was chosen by ωB97M-V, allowing for outer waters, and so needn't be its lowest without them, or in another method."], "members": [{"member": "q = 0", "note": "In [VF₅(H₂O)].", "B3LYP-D4": 1.723}, {"member": "q = −1", "note": "In [VF₅(OH)]⁻.", "B3LYP-D4": 1.786}]}]}